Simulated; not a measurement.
{"material": "amorphous Si₄₄C₂₆H₂₄O₆ at 2.116 g/cm³", "nominal_atomic_percent": {"C": 26.0, "H": 24.0, "O": 6.0, "Si": 44.0}, "how_its_cells_were_made": "Learned potentials (NEPs) cooled 6 melts of about 117 atoms (starting temperature 3000 to 3800 K) at 7.3 to 120 K/ps, at the stated density. Of several coolings of each, the amorphous one of lowest energy was annealed by the learned potential PET-MAD. The amorphous ones were 6 from the NEP fitted to PBEsol. VASP, in r²SCAN+rVV10 without spin, then relaxed each glass's atoms at 0 K. Springs hindered gas molecules from forming while it was hot, and O from bonding to C or H. The density is an input. So fast a quench leaves far more dangling bonds than a real film has, and the composition may really crystallise or unmix.", "cell": "Number 1 of 6. One cell's values scatter about the glass's.", "atoms_in_the_cell": {"C": 31, "H": 28, "O": 7, "Si": 52}, "structure": {"method": "A learned potential's quench, last relaxed in r²SCAN+rVV10 by our DFT code.", "cubic_cell_side_angstrom": 11.569, "positions_angstrom": {"C": [[11.08, 3.64, 11.12], [1.55, 6.88, 3.57], [2.34, 3.81, 9.79], [11.33, 4.97, 5.41], [3.85, 1.17, 10.57], [6.29, 2.67, 10.2], [0.44, 8.82, 9.08], [8.34, 2.94, 0.74], [0.48, 8.17, 0.62], [9.26, 1.97, 9.51], [3.16, 6.68, 11.21], [7.87, 0.05, 11.36], [6.55, 5.56, 11.29], [10.43, 6.82, 3.17], [8.82, 4.96, 9.48], [1.07, 5.46, 1.21], [5.72, 1.42, 1.5], [6.6, 4.48, 2.23], [10.68, 1.08, 0.9], [9.32, 5.74, 1.05], [10.86, 0.23, 7.74], [2.02, 11.04, 0.75], [0.06, 6.06, 10.09], [4.17, 3.86, 0.64], [0.75, 1.16, 9.82], [10.32, 10.44, 10.6], [4.25, 2.61, 7.74], [8.72, 4.61, 4.13], [1.76, 2.42, 0.96], [11.41, 3.58, 8.18], [10.94, 3.56, 2.61]], "H": [[8.5, 9.03, 4.28], [5.64, 4.61, 6.49], [7.67, 7.24, 2.69], [3.23, 2.22, 5.24], [0.87, 10.46, 5.88], [9.52, 10.31, 1.71], [6.41, 8.12, 0.68], [10.51, 0.0, 4.99], [7.6, 10.46, 6.01], [5.69, 0.44, 8.54], [6.93, 2.85, 7.55], [6.2, 9.8, 4.16], [8.37, 6.42, 7.06], [3.97, 5.37, 8.11], [1.92, 8.48, 6.82], [3.75, 0.2, 6.49], [3.56, 9.01, 3.99], [10.94, 2.32, 5.09], [0.82, 0.69, 2.95], [2.55, 10.32, 8.23], [10.24, 9.58, 6.3], [1.55, 3.06, 4.34], [4.67, 4.87, 9.87], [9.15, 8.59, 1.34], [6.25, 5.01, 8.56], [6.85, 10.41, 2.01], [11.42, 7.7, 5.73], [8.19, 0.9, 7.16]], "O": [[3.42, 9.48, 10.63], [8.14, 11.46, 3.71], [9.01, 3.7, 6.93], [3.42, 7.92, 8.68], [2.13, 4.44, 6.9], [5.09, 10.61, 0.35], [1.66, 1.55, 7.06]], "Si": [[0.57, 4.27, 9.77], [3.51, 4.83, 10.79], [8.25, 1.54, 3.87], [1.3, 6.62, 11.36], [3.2, 4.11, 8.13], [0.11, 3.38, 4.32], [7.82, 4.77, 0.85], [6.07, 2.25, 4.63], [6.99, 2.6, 2.02], [0.41, 1.73, 8.08], [7.9, 1.88, 10.8], [10.08, 5.21, 10.94], [0.57, 4.92, 7.07], [0.01, 6.71, 4.63], [2.13, 8.89, 8.23], [1.66, 9.41, 1.29], [0.48, 3.76, 1.1], [9.01, 7.31, 2.04], [10.77, 1.88, 10.73], [5.73, 3.14, 6.73], [3.89, 6.88, 1.45], [5.02, 2.31, 0.03], [2.21, 2.06, 10.66], [2.4, 5.44, 2.54], [3.22, 1.58, 6.58], [9.57, 4.47, 5.63], [9.89, 5.08, 2.75], [9.03, 6.56, 8.41], [0.97, 0.81, 1.46], [6.88, 4.51, 9.81], [11.03, 10.83, 6.17], [9.61, 11.22, 0.54], [7.58, 10.16, 4.55], [3.16, 3.15, 2.06], [11.55, 10.94, 9.31], [6.41, 11.34, 0.95], [11.4, 6.96, 8.45], [8.53, 10.52, 9.89], [8.45, 8.17, 9.96], [9.7, 2.29, 1.95], [3.58, 11.0, 11.36], [5.37, 5.15, 1.13], [10.94, 8.7, 10.68], [4.03, 7.99, 10.21], [4.48, 1.34, 3.04], [7.01, 4.25, 3.94], [2.72, 8.24, 3.03], [9.59, 3.56, 8.53], [9.1, 0.55, 8.28], [6.43, 7.41, 10.93], [5.04, 1.64, 9.14], [0.32, 6.93, 2.08]]}}, "density": {"method": "It's an input.", "g_per_cm3": 2.12}, "pressure": {"method": "The static pressure at that density, in r²SCAN+rVV10 by our DFT code.", "known_error": "It was within 1.5 GPa of VASP's in 19 films. It depends on the quench, and isn't a prediction of a deposited film's stress.", "gpa": 0.2}, "thermal_conductivity": {"method": "Calculated by the harmonic theory of Allen and Feldman, in r²SCAN+rVV10 without spin, by our plane-wave PAW DFT code. That relaxed the cell's atoms again at its volume, to 0.003 eV/Å, and found its force constants by perturbation theory, at 500 eV and the k-point (¼, ¼, ¼). They were interpolated to 4×4×4 wavevectors, with the long-ranged forces of the Born charges. A mode's diffusivity sums its couplings to the others by the heat flux, and we gave that sum's delta function a Gaussian's standard deviation of 1.6 meV, which is four spacings of the lower half of the modes. The modes have Bose–Einstein statistics, and the structure is frozen at every temperature. Anharmonicity, the long free paths of sound waves, any electrons' heat and a film's interfaces are left out.", "known_error": "It failed its check, and can read far too low. For 17 films of silicon nitride, silicon and carbon at room temperature, it gave a median 0.7 of the measured value, and 0.4 to 1.0 for eight in ten. It told them apart no better than one constant does. Hydrogenated silicon came out at a third of the measured value, and a bulk diamond-like carbon at under a tenth. Three carbon films read 0.8 to 1.5 at room temperature, and 0.4 to 0.9 at 100 K.", "at_300_k_w_per_m_k": 0.614, "along_x_y_and_z_at_300_k_w_per_m_k": [0.765, 0.602, 0.475], "by_temperature_w_per_m_k": {"100 K": 0.276, "150 K": 0.406, "200 K": 0.498, "250 K": 0.565, "300 K": 0.614, "400 K": 0.679, "500 K": 0.717, "600 K": 0.741}}, "dielectric_response": {"method": "Perturbation theory in r²SCAN+rVV10 by our DFT code, on a shifted 2×2×2 mesh, with the ions' part from the harmonic modes at Γ. One soft mode can dominate that part in a cell.", "known_error": "These weren't checked against measurements, and defect levels in a quenched cell's gap can inflate them. In 16 cells the electronic constant was a median 7% above that of a method in VASP, and the static one 11%.", "electronic_dielectric_constant": 5.63, "static_dielectric_constant": 8.27, "mean_born_charges_e": {"C": -2.49, "H": -0.48, "O": -2.26, "Si": 2.05}}, "run_times": ["r²SCAN+rVV10 relaxation, perturbation theory with a field and Allen–Feldman sums in our DFT code (118 atoms): 891 s on 16 vCPUs (AMD EPYC)."]}